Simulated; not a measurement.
{"formula": "HfTiV4", "space_group": "F-43m", "property": "magnetic ground state among collinear orders", "method": {"name": "r²SCAN", "program": "dft", "known_error": "On metals of V to Ni other than oxides and halides in our tests, it told rightly whether a magnet has a net moment or is an antiferromagnet in 82 of 96, made strong magnets' net moments 14% too large on average, and gave moments to 13 of 22 that have no magnetic order. Its competing phases and elements may have used any of our builds. Put on one zero, their energies agreed within 0.13 meV per atom in nine of ten, but about one magnetic run in fifty ended in another state."}, "notes": ["The moments are spins alone, and a site's is that within a sphere whose radius is about 0.4 of its atom's shortest bond.", "The values with spin–orbit coupling rest on a further run, with no atom moved and the spins started along c. All the others leave it out.", "Plain r²SCAN's moments in the antiferromagnetic metals that we tested were about right where the measured ones are large, but 1 to 2 μB too high where those are about 2 μB or less. Plain r²SCAN also gives moments, small or large, to many metals that have no magnetic order."], "caution": "Some of these results are doubtful; see the notes after them.", "structure": {"cell": {"a": 7.276}, "sites": [["Hf", "4a", 0, 0, 0], ["Ti", "4c", 0.25, 0.25, 0.25], ["V", "16e", 0.6253, 0.6253, 0.6253]], "relaxed_in": "r²SCAN", "starting_structure": "a calculated one from the Alexandria database"}, "values": {"magnetic_order": "antiferromagnetic", "kind_of_order_is_decided_in_this_method": false, "net_moment_μB_per_formula_unit": 0.0, "site_moments_μB": {"Hf": [0.09, -0.09], "Ti": [0.52, -0.52], "V": [1.16, -1.16, 0.84, -0.84]}, "with_spin_orbit": {"sizes_of_spin_moments_μB": {"Ti": 0.52, "V": {"from": 0.84, "to": 1.16}}}, "without_it_on_the_same_k_points": {"sizes_of_spin_moments_μB": {"Ti": 0.53, "V": {"from": 0.84, "to": 1.17}}}, "list_of_orders": [{"order": "spins opposed in half of the V–V pairs at 2.55 Å, 1/4 of the Ti–V pairs at 2.99 Å and half of the V–V pairs at 4.41 Å (0.7 μB on V)", "energy_meV_per_magnetic_atom": -5.0}, {"order": "the ground state's order (spins opposed in 1/4 of the V–V pairs at 2.55 Å, 3/4 of the Ti–V pairs at 2.99 Å and half of the V–V pairs at 4.41 Å)", "energy_meV_per_magnetic_atom": -4.3}, {"order": "spins opposed in 2/3 of the V–V pairs at 2.55 Å and 2/3 at 4.41 Å (no moment on Ti)", "energy_meV_per_magnetic_atom": -2.6}, {"order": "parallel spins (0.3 μB on V)", "energy_meV_per_magnetic_atom": 0}]}, "ground_state": {"method": "r²SCAN", "program": "dft", "energy_above_hull_meV_per_atom": null}, "notes_on_the_results": {"notes": ["By their coarse meshes of k-points, the list's energies can be several meV off.", "The magnetic order is undecided, since the lowest states are too close to rank with confidence. One of them has a net moment of 0.1 μB per formula unit, and the values are for another. Spins are opposed in 1/4 of the V–V pairs at 2.57 Å. The spins form (111) layers 2.1 Å apart, two up and two down.", "No state is clearly lower than this one, of those found from 13 collinear starts. The list's distances and energies, per V, are from rougher runs with fewer k-points, on the structure relaxed from parallel spins. With the two compared states relaxed and with the full k-points, this state lies 15.6 meV per V below parallel spins. The order that is lowest in the list has no final run to set against this one, so the pattern of the opposed spins is in doubt. Started afresh on this order's own structure, parallel spins relax to another state, which has a net moment of 0.1 μB per formula unit, and lies 4.5 meV per V below this one. Started afresh on this order's own structure, with no atom moved, parallel spins lie 21 meV per V above it. The list leaves out further states, from +3.2 up.", "In its magnetic order, a distortion strains the crystal by up to 1.1% and shifts atoms by up to 0.03 Å, which is averaged out in the structure that is given."]}}